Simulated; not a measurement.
{"formula": "MgCu2", "space_group": "Fd-3m", "property": "sound speeds, the Debye temperature, and rough estimates of the thermal conductivity", "method": {"name": "Christoffel's equation for sound, starting from the crystal as relaxed in LDA", "program": "dft", "run_in": "LDA", "by_quantity": ["Debye temperature, longitudinal speed of sound, transverse speed of sound: LDA, from the elastic constants"], "in_general": "The elastic constants, from strained cells in the ground state's own method, give the speeds and the Debye temperature. Cahill's model gives the conductivity of a glass, and Slack's formula a rough one for the crystal, with no scattering calculated and the anharmonicity guessed from Poisson's ratio. In our test on 51 measured crystals, with r²SCAN's elastic constants, Slack's was typically off by a factor of 2.6, either way. The ground state's own program gives the stresses. Our own scripts fit the elastic constants to them, and apply the published formulas.", "as_run": ["The strained cells have a Gaussian smearing of 0.1 eV, on a k-mesh whose supercell is about 100 Å across."]}, "structure": {"origin_choice": 2, "cell": {"a": 6.842}, "sites": [["Mg", "8a", 0.125, 0.125, 0.125], ["Cu", "16d", 0.5, 0.5, 0.5]], "relaxed_in": "LDA", "starting_structure": "a measured one from the Crystallography Open Database"}, "values": {"longitudinal_sound_speed_of_a_polycrystal_in_km/s": 5.32, "shear_sound_speed_of_a_polycrystal_in_km/s": 2.69, "Debye_mean_of_the_sound_speeds_in_km/s": 3.01, "highest_sound_speed_in_any_direction_in_km/s": 5.5, "lowest_sound_speed_in_any_direction_in_km/s": 2.35, "acoustic_impedance_of_a_polycrystal_in_MRayl": 33.4, "Debye_temperature_from_the_elastic_constants_in_K": 377, "least_lattice_thermal_conductivity_at_300_K_by_Cahill's_model_in_W/(m_K)": 0.94, "lattice_thermal_conductivity_at_300_K_by_Slack's_formula_in_W/(m_K)": null}, "notes_on_the_results": {"notes": ["Sound, from the elastic constants by the DFT code's LDA: in a polycrystal 5.32 km/s lengthwise and 2.69 in shear, from a bulk modulus of 117 GPa, a shear modulus of 45.5 GPa and a density of 6.28 g/cm³. Its acoustic impedance is 33.4 MRayl.", "The three waves' speeds in km/s are 5.09, 2.95 and 2.95 along a. Over all directions they range from 2.35 to 5.50.", "Debye temperature: 377 K, from a mean speed of 3.01 km/s, which is over the single crystal's directions and weights the slowest waves most.", "Cahill's model gives 0.94 W/(m K) at 300 K for the conductivity that its lattice would have as a glass, which is roughly the least that it could have.", "In LDA it is a metal, whose electrons carry and scatter heat, so Slack's estimate is left out.", "The strained cells have a Gaussian smearing of 0.1 eV, on a k-mesh whose supercell is about 100 Å across. A Gaussian smearing of 0.1 eV, as here, can hide a softness that comes from flat bands at the Fermi level, and this calculation tests neither that width nor its k-mesh."]}, "run_times": {"this_calculation": ["LDA relaxation in a fixed cell for the elastic constants, 2 runs (6 atoms, 21×21×21 k-mesh, 3 steps): 4.4 to 4.8 min each on 4 vCPUs (Intel Xeon)."]}}